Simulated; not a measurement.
{"formula": "C16H19OP", "space_group": "Pc", "property": "refractive index and optical absorption", "method": {"name": "r²SCAN+rVV10 by independent particles, moved to HSE06's gap, without excitons, local fields, phonons or spin–orbit coupling", "program": "dft", "known_error": "In our tests on three crystals of molecules or rare-gas atoms the refractive index was 6 to 9% too high, partly because their relaxed cells are denser than the measured ones."}, "notes": ["Local fields, which are strong in a molecule or a molecular ion, would lower the index most along its bonds, and can halve the birefringence, though they hardly changed a carbonate's.", "The onsets rest on HSE06's gap, which is too narrow in such crystals, and leave out excitons, which lower a real edge and so take back much of that error, or reverse it. In our two tests, that gap lay 0.3 and 0.4 eV above the measured edge of absorption.", "Coordinates of k are in the reciprocal axes of the conventional cell.", "The remaining notes are on the crystal's structure and ground state.", "In a crystal of molecules, the gap in r²SCAN+rVV10 was typically 35 to 45% narrower than by G₀W₀ in our tests."], "values": {"refractive_index_at_long_wavelengths": 1.74, "electronic_permittivity": 3.01, "refractive_index_at_589_nm": 1.77, "refractive_index_at_589_nm_by_polarisation": {"at 7° from a": 1.7, "nearly perpendicular to the ab plane": 1.8, "along b": 1.82}, "birefringence_at_long_wavelengths": 0.11, "birefringence_at_589_nm": 0.121, "abbe_number": 27, "onset_of_direct_absorption_at_1_per_μm_eV": 5.06, "onset_above_band_gap_eV": 0.09, "onset_of_direct_absorption_at_10_per_μm_eV": 5.07, "direct_absorption_at_589_nm_per_μm": 0, "efficiency_of_an_ideal_solar_cell_0.5_μm_thick_by_direct_absorption_percent": 0.0}, "structure": {"cell": {"a": 7.93, "b": 5.897, "c": 15.984, "beta": 116.26}, "sites": [["C", "2a", 0, 0.004, 0], ["C", "2a", 0.0226, 0.4172, 0.7331], ["C", "2a", 0.0463, 0.3267, 0.233], ["C", "2a", 0.0991, 0.3875, 0.9946], ["C", "2a", 0.1742, 0.0425, 0.5737], ["C", "2a", 0.2716, 0.3436, 0.0701], ["C", "2a", 0.3116, 0.126, 0.1086], ["C", "2a", 0.459, 0.0219, 0.4338], ["C", "2a", 0.4717, 0.03, 0.8521], ["C", "2a", 0.5123, 0.2356, 0.474], ["C", "2a", 0.533, 0.1331, 0.3084], ["C", "2a", 0.5727, 0.3989, 0.4304], ["C", "2a", 0.5807, 0.3499, 0.347], ["C", "2a", 0.7051, 0.2283, 0.1847], ["C", "2a", 0.9085, 0.1944, 0.2574], ["C", "2a", 0.9638, 0.2178, 0.959], ["H", "2a", 0.0304, 0.2707, 0.1646], ["H", "2a", 0.0399, 0.3583, 0.8013], ["H", "2a", 0.0713, 0.4456, 0.4629], ["H", "2a", 0.128, 0.3308, 0.7181], ["H", "2a", 0.1891, 0.2816, 0.2831], ["H", "2a", 0.2055, 0.2104, 0.6042], ["H", "2a", 0.3745, 0.4785, 0.0984], ["H", "2a", 0.4072, 0.1043, 0.9661], ["H", "2a", 0.4336, 0.1973, 0.8214], ["H", "2a", 0.5087, 0.2725, 0.5397], ["H", "2a", 0.6149, 0.4349, 0.9618], ["H", "2a", 0.6229, 0.4802, 0.312], ["H", "2a", 0.6618, 0.4053, 0.183], ["H", "2a", 0.6913, 0.187, 0.115], ["H", "2a", 0.831, 0.2504, 0.8988], ["H", "2a", 0.8843, 0.3605, 0.6814], ["H", "2a", 0.9235, 0.2476, 0.326], ["H", "2a", 0.8929, 0.1267, 0.4738], ["H", "2a", 0.9434, 0.014, 0.2631], ["P", "2a", 0.5381, 0.0484, 0.201], ["O", "2a", 0.5718, 0.2014, 0.7007]], "relaxed_in": "r²SCAN+rVV10", "starting_structure": "a measured one from the Crystallography Open Database"}, "ground_state": {"method": "r²SCAN+rVV10", "program": "dft", "energy_above_hull_meV_per_atom": 111, "magnetic_order": "none"}, "notes_on_the_results": {"notes": ["Every transition is moved up by 0.78 eV, which makes the least direct gap 5.06 eV, as in HSE06. The band gap in HSE06 is 4.97 eV, and without phonons nothing is absorbed between the two.", "The transition across r²SCAN+rVV10's least direct gap, at a point near k = (0, 0.16, 0), is allowed: its Kane energy 2|p|²/m is 1.38 eV, as a mean over polarisations.", "The polarisations' onsets lie close together: their spread, from where one reaches 1 per μm to where all do, is 0.05 eV.", "Up to 12 eV, the mean ε₂, smoothed by 0.1 eV, has a peak of 6.1 at 6.0 eV.", "The remaining notes are on the crystal's structure and ground state.", "Its volume ends 5% smaller than in the measured structure from which it began. The calculation leaves out thermal and zero-point expansion."]}, "run_times": {"this_property": ["HSE06 single point with band energies (74 atoms, 8 k-points, bands at 6 k-points): 55 s on 16 vCPUs (Intel Xeon).", "r²SCAN+rVV10 single point with independent-particle optics (74 atoms, 24 k-points, 12-point k-mesh for the optics, 263 bands, k·p interpolation between the k-points): 37 s on 16 vCPUs (AMD EPYC).", "r²SCAN+rVV10 single point with independent-particle optics (74 atoms, 24 k-points, 1 k-point for the optics, 108 empty bands): 47 s on 16 vCPUs (Intel Xeon).", "Together these used 37 vCPU-minutes."]}}